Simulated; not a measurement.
{"formula": "Y2MgGeO6", "space_group": "R-3", "property": "refractive index and optical absorption", "method": {"name": "r²SCAN by independent particles, moved to HSE06's gap, without excitons, local fields, phonons or spin–orbit coupling", "program": "dft", "known_error": "In our tests on 54 crystals with direct gaps over 1.2 eV, it missed the refractive index measured below the gap by 3% on average, while Abbe numbers were about a quarter too high, and absorption near the edge was often only half the measured."}, "notes": ["The onsets share the error of HSE06's gap. In our tests on 19 crystals other than halides to which it gave over 6 eV, HSE06 missed the measured gap, mostly an edge of absorption, by 0.65 eV on average, and was usually too narrow.", "The remaining notes are on the crystal's structure and ground state.", "The gap in r²SCAN is typically 20 to 30% too narrow, by our tests."], "values": {"refractive_index_at_long_wavelengths": 1.94, "electronic_permittivity": 3.75, "refractive_index_at_589_nm": 1.96, "refractive_index_at_589_nm_by_polarisation": {"across c": 1.98, "along c": 1.93}, "birefringence_at_long_wavelengths": 0.052, "birefringence_at_589_nm": 0.054, "abbe_number": 51, "onset_of_direct_absorption_at_1_per_μm_eV": 6.84, "onset_above_band_gap_eV": 0.08, "onset_of_direct_absorption_at_10_per_μm_eV": 7.24, "direct_absorption_at_589_nm_per_μm": 0, "efficiency_of_an_ideal_solar_cell_0.5_μm_thick_by_direct_absorption_percent": 0.0}, "structure": {"cell": {"a": 5.422, "c": 12.884}, "sites": [["Y", "6c", 0, 0, 0.2582], ["Mg", "3a", 0, 0, 0], ["Ge", "3b", 0, 0, 0.5], ["O", "18f", 0.0208, 0.4204, 0.2502]], "relaxed_in": "r²SCAN", "starting_structure": "a calculated one from the Alexandria database"}, "ground_state": {"method": "r²SCAN", "program": "dft", "energy_above_hull_meV_per_atom": 52, "magnetic_order": "none"}, "notes_on_the_results": {"notes": ["Every transition is moved up by 0.99 eV, which makes the least direct gap 6.76 eV, as in HSE06. That is also its band gap.", "The transition across r²SCAN's least direct gap, at Γ, is forbidden or nearly so: its Kane energy 2|p|²/m is under 0.01 eV. The first transition at that point whose mean Kane energy is 1 eV or more lies 0.05 eV higher.", "Some polarisation reaches 1 per μm at 6.81 eV, and at 7.08 eV all of them do, a spread of 0.27 eV. By axis, it is first reached at 7.08 eV across c and 6.81 eV along c.", "Up to 14 eV, the mean ε₂, smoothed by 0.1 eV, has peaks of 7.2 at 8.8 eV and 3.3 at 12.1 eV.", "The remaining notes are on the crystal's structure and ground state.", "The crystal lies 52 meV per atom above another structure of this formula, one from our own calculations in space group P2_1/c."]}, "run_times": {"this_property": ["HSE06 single point (10 atoms, 4×4×4 k-mesh): 7 s on 16 vCPUs (AMD EPYC).", "r²SCAN single point with independent-particle optics (10 atoms, 162 k-points, 79 bands, k·p interpolation between the k-points): 29 s on 4 vCPUs (AMD EPYC).", "r²SCAN single point with independent-particle optics (10 atoms, 162 k-points, 1 k-point for the optics, 29 empty bands): 10 s on 4 vCPUs (AMD EPYC).", "Together these used 4.5 vCPU-minutes."]}}